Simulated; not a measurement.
{"formula": "Hf2CBi2", "space_group": "R-3m", "property": "relaxed structure and formation energy", "method": {"name": "r²SCAN+rVV10", "program": "dft", "known_error": "On layered crystals in our tests, it missed measured formation enthalpies by 0.08 eV per atom and volumes by 1.9% on average. Its competing phases and elements may have used any of our builds. Put on one zero, their energies agreed within 0.13 meV per atom in nine of ten, but about one magnetic run in fifty ended in another state."}, "notes": ["A learned potential took the relaxation's first steps, and DFT finished it. No distortion of lower symmetry was looked for, except any that an order of spins or orbitals brings, so the crystal may be unstable against one.", "The values with spin–orbit coupling rest on a further run, with no atom moved. All the others leave it out.", "The hull is built from a list of measured and predicted phases of these elements, in the same method. Most of those were relaxed by a learned potential and then loosely by DFT, which in a few left the potential's cell as it was.", "In our tests the cohesive energies of 22 transition metals missed by 0.4 eV per atom on average, and a compound carries its elements' errors in proportion.", "Without spin–orbit coupling, which lowers free atoms of Tl, Pb, Bi and Po, the cohesive energy is too high.", "The states at the Fermi level are averaged over about 0.1 eV."], "caution": "Some of these results are doubtful; see the notes after them.", "structure": {"cell": {"a": 3.372, "c": 33.491}, "sites": [["Hf", "6c", 0, 0, 0.3695], ["C", "3a", 0, 0, 0], ["Bi", "6c", 0, 0, 0.2232]], "relaxed_in": "r²SCAN+rVV10", "before_relaxation": {"source": "a calculated one from the Alexandria database", "space_group": "C2/m", "cell": {"a": 5.857, "b": 3.381, "c": 12.115, "beta": 100.38}, "sites": [["Hf", "4i", 0.2958, 0, 0.8991], ["C", "2a", 0, 0, 0], ["Bi", "4i", 0.4513, 0, 0.3171]]}}, "values": {"formation_energy_eV_per_atom": -0.644, "energy_above_hull_meV_per_atom": 0, "cohesive_energy_eV_per_atom": 5.88, "band_gap_eV": 0.0, "states_at_fermi_level_per_eV_per_atom": 0.32, "unenhanced_sommerfeld_coefficient_mJ_per_K2_per_mol_of_atoms": 0.75, "density_g_per_cm3": 11.89, "volume_Å3_per_atom": 21.99, "magnetic_order": "none", "formation_energy_with_spin_orbit_eV_per_atom": -0.64, "band_gap_with_spin_orbit_eV": 0.0, "states_at_fermi_level_with_spin_orbit_per_eV_per_atom": 0.28, "dimensions_of_bonding": 2, "is_polar": false, "nearest_neighbours_Å": {"Hf–C": 2.29, "Hf–Bi": 3.15}, "neighbours": {"Hf": "3 C at 2.29 Å, 9 Hf (3 at 3.11 and 6 at 3.37 Å) and 3 Bi at 3.15 Å", "C": "6 Hf at 2.29 Å [CHf₆ octahedron, angles 85 to 95°]", "Bi": "3 Hf at 3.15 Å and 6 Bi at 3.37 Å"}, "lowest_mixture_of_other_formulas": [{"formula": "HfBi2", "space_group": "I4/mcm", "share_of_atoms": 0.6, "formation_energy_eV_per_atom": -0.211, "structure_is_from": "Alexandria"}, {"formula": "HfC", "space_group": "Fm-3m", "share_of_atoms": 0.4, "formation_energy_eV_per_atom": -1.122, "structure_is_from": "the Materials Project"}], "energy_above_that_mixture_meV_per_atom": -69}, "notes_on_the_results": {"notes": ["The crystal's relaxation moved far from the starting structure.", "The crystal's relaxation began in space group C2/m with 5 atoms in the primitive cell, and ended within 0.03 Å of the higher symmetry of space group R-3m.", "Through its 3 C, Hf shares edges with 3 Hf, and corners with 9 Hf (Hf–C–Hf 95 to 180°). That count leaves out Bi.", "The strongest bonds, judged by their lengths, form layers, and the shortest contact between those is Bi–Bi at 4.26 Å.", "The formation energy is relative to hcp Hf, graphite and rhombohedral Bi.", "No other structure of this formula was found to lie lower.", "No lower state came from starting with parallel spins."]}, "run_times": {"relaxation_and_ground_state": ["The learned potential PET-MAD, first guess at the structure, which DFT may not use (5 atoms): 11 s on 4 vCPUs (AMD EPYC).", "r²SCAN+rVV10 single point, 4 runs (5 atoms): from 10 s (80 k-points, spin-polarised) to 18 s (324 k-points, spin-polarised, light settings) on 4 vCPUs (AMD EPYC), summing to 58 s.", "r²SCAN+rVV10 relaxation, 3 runs (5 atoms): from 13 s (363 k-points, 6 steps) to 26 s (900 k-points, 7 steps) on 16 vCPUs (AMD EPYC), summing to 57 s.", "r²SCAN+rVV10 single point with band energies (5 atoms, 432 k-points, bands at 514 k-points): 11 s on 16 vCPUs (AMD EPYC).", "r²SCAN+rVV10 single point with density of states (5 atoms, 200 k-points, 1,600-point k-mesh for the density of states): 12 s on 16 vCPUs (AMD EPYC).", "r²SCAN+rVV10+SOC single point with density of states (5 atoms, 200 k-points, 1,600-point k-mesh for the density of states): 28 s on 16 vCPUs (AMD EPYC).", "Together these used 33 vCPU-minutes."]}}